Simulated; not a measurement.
{"formula": "FeVSe2", "space_group": "P-4m2", "property": "lattice thermal conductivity", "of": {"temperature_K": 600}, "method": {"name": "the phonons' Boltzmann equation with three-phonon, four-phonon and isotope scattering but none by electrons or spins, and wave-like tunnelling between branches, on forces from r²SCAN+rVV10", "program": "The DFT code, phono3py 4.13 and FourPhonon 1.3, with our own scripts for the force constants", "known_error": "In our test on six metals, against the lattice's part in published calculations that have the electrons' scattering, three came within 15% and three were about 2 to 4 times too high, and four carbides and nitrides that we checked for their high values were 4 to 9 times too high."}, "notes": ["The crystal is taken as perfectly ordered, and any mixing of its elements on one kind of site, as in a solid solution, would usually lower the conductivity, and greatly if their masses differ widely.", "The conductivity is a mean over directions, for the perfect lattice as it is at 0 K, whether or not that survives to this temperature.", "The force constants were fitted to the forces in 126 randomly displaced supercells, without the long-range forces of Born charges, which need a gap.", "Across weak bonds the value is the least sure: in three layered crystals, other random supercells moved it by 11 to 24%, and the ratio of the best direction to the worst by up to 37%.", "The forces are those of the ferrimagnetic state that was calculated, at 0 K. Heat that the spins carry is left out, and so is their scattering of phonons. That scattering would lower the lattice's part, above all where the spins are disordered.", "The strongest bonds set the cubic forces' share, which says little of a loosely held atom.", "The carriers' medians are weighted by the heat that each mode carries, and that of the free path needn't be the product of the other two. These medians follow whichever modes still carry the heat, so more scattering can raise them.", "The carriers' speed along a direction is only its part that way, and the figures that name no direction are of the mean.", "Branches are counted from the lowest at each wavevector.", "The phonons' mesh has 3,971 wavevectors, and a listed mode's share of the heat is that of all its equivalent wavevectors together. The modes nearest Γ also stand for the longer waves that the mesh misses, so their shares, and those of the lowest frequencies, depend on the mesh.", "Tunnelling between branches is in the conductivity, and is left out of the shares of the heat and of the medians.", "The grains' walls are taken to scatter every phonon. The values by axis within one grain include tunnelling.", "The heat capacity and the diffusivity too are the vibrations' alone.", "The supercells' electrons are smeared by 0.2 eV, which weakens any anomaly that comes from the Fermi surface.", "Wavevectors q are in the reciprocal axes of the conventional cell.", "The remaining notes are on the crystal's structure and ground state.", "Without a U, r²SCAN+rVV10 can turn an insulating sulfide or selenide with moments into a metal, as r²SCAN did GaV₄S₈ in our tests, though most such metals had no gap in HSE06 either.", "r²SCAN+rVV10 can give a metal moments that are too large, or that the real one lacks, and can choose the wrong order.", "r²SCAN puts the magnetic metals Cr, Fe and Co too low in energy beside many of their compounds, so this crystal's energy above the hull may be too high."], "caution": "Some of these results are doubtful; see the notes after them.", "values": {"conductivity_W_per_m_K": 4.6, "conductivity_by_axis_W_per_m_K": {"a": 6.4, "b": 6.4, "c": 0.92}, "isotopically_pure_conductivity_W_per_m_K": 4.6, "conductivity_in_100_nm_grains_W_per_m_K": 3.3, "conductivity_by_axis_within_one_100_nm_grain_W_per_m_K": {"a": 4.7, "b": 4.7, "c": 0.56}, "frequency_below_which_heat_is_carried_in_100_nm_grains_cm-1": {"50%": 59, "90%": 140}, "percent_of_heat_by_the_lowest_three_branches_in_100_nm_grains": 85, "lattice_thermal_diffusivity_mm2_per_s": 2.3, "isochoric_heat_capacity_MJ_per_m3_K": 1.96, "heat_carriers": {"median_free_path_nm": 22, "median_speed_km_per_s": 2.1, "median_lifetime_ps": 8.9, "percent_of_heat_capacity_that_carries_half_the_heat": 2.6}, "heat_carriers_along_the_best_direction": {"median_speed_km_per_s": 1.9, "median_lifetime_ps": 8.0, "percent_of_heat_capacity_that_carries_half_the_heat": 1.9}, "heat_carriers_along_the_worst_direction": {"median_speed_km_per_s": 1.1, "median_lifetime_ps": 28, "percent_of_heat_capacity_that_carries_half_the_heat": 0.21}, "frequency_below_which_heat_is_carried_cm-1": {"50%": 48, "90%": 119}, "percent_of_heat_by_frequency_cm-1": {"0 to 20": 12, "20 to 40": 27, "40 to 60": 24, "60 to 80": 14, "80 to 100": 9, "100 to 120": 5, "120 to 140": 2, "140 to 160": 1, "160 to 180": 1, "180 to 200": 2, "over 200": 3}, "percent_of_heat_by_branch": {"1": 22, "2": 32, "3": 35, "4": 2, "5": 2, "6": 1, "7 to 12": 5}, "modes_that_carry_the_most_heat": [{"branch": 3, "at": "q = (1/19, 0, 0)", "equivalent_wavevectors": 4, "frequency_cm-1": 17, "speed_km_per_s": 3.6, "lifetime_ps": 82, "percent_of_heat": 2.2}, {"branch": 3, "at": "q = (1/19, 0, 1/11)", "equivalent_wavevectors": 8, "frequency_cm-1": 20, "speed_km_per_s": 3.1, "lifetime_ps": 56, "percent_of_heat": 2.0}, {"branch": 3, "at": "q = (1/19, 1/19, 1/11)", "equivalent_wavevectors": 8, "frequency_cm-1": 30, "speed_km_per_s": 4.0, "lifetime_ps": 35, "percent_of_heat": 1.9}, {"branch": 2, "at": "q = (1/19, 0, 1/11)", "equivalent_wavevectors": 8, "frequency_cm-1": 16, "speed_km_per_s": 2.7, "lifetime_ps": 65, "percent_of_heat": 1.9}, {"branch": 2, "at": "q = (1/19, 0, 0)", "equivalent_wavevectors": 4, "frequency_cm-1": 14, "speed_km_per_s": 3.0, "lifetime_ps": 84, "percent_of_heat": 1.6}, {"branch": 3, "at": "q = (2/19, 1/19, 1/11)", "equivalent_wavevectors": 16, "frequency_cm-1": 44, "speed_km_per_s": 4.0, "lifetime_ps": 17, "percent_of_heat": 1.5}, {"branch": 2, "at": "q = (2/19, 1/19, 1/11)", "equivalent_wavevectors": 16, "frequency_cm-1": 25, "speed_km_per_s": 2.6, "lifetime_ps": 38, "percent_of_heat": 1.5}, {"branch": 3, "at": "q = (1/19, 1/19, 0)", "equivalent_wavevectors": 4, "frequency_cm-1": 29, "speed_km_per_s": 4.2, "lifetime_ps": 38, "percent_of_heat": 1.3}], "heat_capacity_weighted_anharmonic_linewidth_percent_of_frequency": 2.6, "cubic_forces_at_classical_thermal_displacements_percent_of_harmonic": 25, "four_phonon_percent_of_heat_carrying_phonons_scattering": 11, "tunnelling_percent_of_conductivity": 2}, "structure": {"cell": {"a": 3.73, "c": 5.943}, "sites": [["Fe", "1a", 0, 0, 0], ["V", "1b", 0.5, 0.5, 0], ["Se", "2g", 0, 0.5, 0.2695]], "relaxed_in": "r²SCAN+rVV10", "starting_structure": "a calculated one from the Alexandria database"}, "ground_state": {"method": "r²SCAN+rVV10", "program": "dft", "energy_above_hull_meV_per_atom": 126, "magnetic_order": "ferrimagnetic", "kind_of_order_is_decided_in_this_method": false}, "notes_on_the_results": {"notes": ["Its phonons live so long that scattering by electrons, which is left out, may well dominate. So the conductivity may be several times too high, and fall too fast with temperature.", "In r²SCAN+rVV10 the crystal has no gap, or one of under 0.1 eV. Heat that electrons carry, which is most of a good metal's, is left out, and so is their scattering of phonons. In our test, InAs, InSb and black phosphorus, whose calculated gaps are under 0.1 eV, came within 13% of their measured conductivities. Cu, TiC and θ-TaN came within 15% of the lattice's part in published calculations that have that scattering, but W was 4 times as high. Al was about 2 to 3.5 times as high as published even without it. TiN, HfN, TaC and NbC, which were checked for their high values, were 4 to 9 times as high as published lattice parts.", "The conductivity would be 14% higher without four-phonon scattering, and 6% lower in the relaxation-time approximation.", "Our own correction for the longest sound waves, which phono3py's mesh samples poorly, gives 6% of the conductivity.", "By the fitted force constants, the lowest optical mode at Γ is 108 cm⁻¹, moving the atoms mostly perpendicular to c, with 84% of its kinetic energy on Se; and the lowest mode of the waves that double the cell, at Z, is 29 cm⁻¹, moving the atoms mostly perpendicular to c, with 59% of its kinetic energy on Se, 22% on Fe and 19% on V. Under 40 cm⁻¹ the fit can be off by tens of cm⁻¹, and can hide a weak instability. A mode can be low because its atoms are heavy, so these shares needn't show which atom is held most loosely.", "A separate calculation of its harmonic spectrum, by frozen waves, found no imaginary mode at its own wavevectors.", "The remaining notes are on the crystal's structure and ground state.", "The magnetic order is undecided, since the lowest states are too close to rank with confidence."]}, "run_times": {"this_property": ["Drawing of randomly displaced supercells: 1 s on 4 vCPUs (AMD EPYC).", "r²SCAN+rVV10 single point, 132 runs (spin-polarised): from 17 s (16 atoms, 48 k-points) to 1.8 min (32 atoms, 80 k-points) on 16 vCPUs, summing to 88 min.", "phono3py and FourPhonon, phonon Boltzmann transport with three-phonon scattering and randomly sampled four-phonon processes, after a fit of force constants to given forces (4 atoms, 3,971 three-phonon q-points): 2.8 min on 16 vCPUs (AMD EPYC).", "Together these used 24 vCPU-hours."]}}